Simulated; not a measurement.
{"formula": "MgHf2Nb", "space_group": "P4/mmm", "property": "plasma frequency and Fermi velocity", "method": {"name": "r²SCAN", "program": "The DFT code and BoltzTraP2 26.3.1", "known_error": "In our tests on 28 metals, its plasma frequencies missed the measured ones by 13% in the median and were mostly too high, most of all in the magnets Fe and FeSn, at 1.7 and 2.6 times the measured."}, "notes": ["BoltzTraP2 interpolated the bands from 228 irreducible k-points. The sums over the Fermi surface are at 300 K, without spin–orbit coupling. The plasma frequency is Drude's, unscreened. All electrons are taken to have one mean free path λ, which isn't calculated. Correlations that make electrons heavier are left out."], "values": {"plasma_frequency_eV": 4.41, "rms_fermi_velocity_1e5_m_per_s": 3.8, "resistivity_times_mean_free_path_1e-16_ohm_m2": 10.3, "lowest_plasma_frequency_eV": 3.8, "highest_plasma_frequency_eV": 4.69, "resistivity_times_mean_free_path_along_best_axis_1e-16_ohm_m2": 9.06, "resistivity_times_mean_free_path_along_worst_axis_1e-16_ohm_m2": 13.9}, "structure": {"cell": {"a": 3.457, "c": 7.057}, "sites": [["Mg", "1a", 0, 0, 0], ["Hf", "2h", 0.5, 0.5, 0.2752], ["Nb", "1b", 0, 0, 0.5]], "relaxed_in": "r²SCAN", "starting_structure": "a calculated one from the Alexandria database"}, "ground_state": {"method": "r²SCAN", "program": "dft", "energy_above_hull_meV_per_atom": 97, "magnetic_order": "none"}, "notes_on_the_results": {"notes": ["The plasma frequency is 4.69 eV in the ab plane and 3.80 along c, with a root mean square of 4.41. On their own k-mesh, these sums have 1.09 states per eV and atom at the Fermi level.", "The resistivity times λ is 9.06 × 10⁻¹⁶ Ω m² in the ab plane and 13.9 along c, with a harmonic mean of 10.3."]}, "run_times": {"this_property": ["r²SCAN single point with band energies, 3 runs (4 atoms, 512 k-points): from 7 s (bands at 105 k-points) to 8 s (bands at 320 k-points) on 4 vCPUs (AMD EPYC), summing to 23 s.", "BoltzTraP2, band interpolation and Boltzmann transport, 2 runs (4 atoms, 4 bands): 3 s (105 irreducible k-points) and 4 s (228 irreducible k-points) on 4 vCPUs (Intel Xeon).", "Together these used 2.0 vCPU-minutes."]}}